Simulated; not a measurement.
{"formula": "BiB3O6", "space_group": "Pca2_1", "property": "point defect", "of": {"defect": "interstitial H"}, "method": {"name": "HSE06 supercell at one k-point, with the atoms held where r²SCAN left them after a search in PBEsol, and corrected for its size", "program": "VASP 6.6.1, with our DFT code for the band gap and the permittivities, and pydefect 0.10.1 for the correction", "known_error": "Hydrogen's levels were 0.09 eV from measured ones on average in eight semiconductors, though in wide gaps it came out deep where a shallow state is also seen."}, "notes": ["Charges from +1 to −1 were calculated, in a supercell of 160 atoms whose images lie 8.9 Å apart. There, at one mean-value k-point, away from Γ, VASP relaxed eleven defect structures with PBEsol, and then, with r²SCAN, the best at each charge that the defect held. A relaxation stops, often at its first step in the second functional, once it is predicted to gain under 4 meV more in the first or 8 meV in the second, and that gain is counted. One that runs out of steps may have up to 50 meV left. The size correction (after Kumagai and Oba) uses a static permittivity of 16 to 27 by axis.", "Only its likeliest places were calculated, so a lower one may have been missed. Only the nearest neighbours are listed, so longer bonds may be left out.", "In such a compound of Bi, HSE06's gap may be too wide as well as too narrow, and the levels' depths err with it.", "The remaining notes are on the crystal's structure and ground state.", "With spin–orbit coupling a gap in r²SCAN is usually too narrow, so it needn't be nearer the real one than the gap without."], "values": {"host_band_gap_eV": 5.37, "stable_charges": [1, -1], "transition_levels": [{"charges": "+1/-1", "above_valence_band_eV": 4.25, "below_conduction_band_eV": 1.13}]}, "structure": {"cell": {"a": 18.464, "b": 4.461, "c": 4.288}, "sites": [["Bi", "4a", 0.1622, 0.1548, 0], ["B", "4a", 0.0016, 0.8245, 0.0808], ["B", "4a", 0.0723, 0.6717, 0.5529], ["B", "4a", 0.2128, 0.634, 0.5298], ["O", "4a", 0.0181, 0.8722, 0.7263], ["O", "4a", 0.0602, 0.3617, 0.628], ["O", "4a", 0.0679, 0.7365, 0.2231], ["O", "4a", 0.1458, 0.7572, 0.6621], ["O", "4a", 0.2116, 0.3093, 0.5374], ["O", "4a", 0.2244, 0.7466, 0.2114]], "relaxed_in": "r²SCAN", "starting_structure": "a calculated one from the Materials Project"}, "ground_state": {"method": "r²SCAN", "program": "our DFT code", "energy_above_hull_meV_per_atom": 0, "magnetic_order": "none"}, "notes_on_the_results": {"notes": ["VASP then ran HSE06 on four of the defect's structures and on the perfect cell, with the atoms held. Those are the states that were stable in r²SCAN or might become so, and the hybrid hasn't tested any other charge. The valence-band top is the perfect cell's highest level, moved by r²SCAN's step from its k-point to the true top, and the gap of 5.4 eV is HSE06's by our DFT code. These values leave out spin–orbit coupling, which narrows the ground state's gap by 1.05 eV.", "As the Fermi level rises through the gap, the defect's charge goes from +1 to −1. (+1/−1) lies 4.25 eV above the valence-band top and 1.13 eV below the conduction-band bottom. It takes more than one electron at once (negative U), and there the charge 0 lies 0.39 eV higher.", "Counting from the valence-band top, the study from r²SCAN's energies, in the same gap, has (+1/−1) at 4.24 eV.", "At a charge of +1, it has 1 O at 1.01 Å. At a charge of −1, it has 1 Bi at 1.78 Å and 1 O at 2.05 Å.", "The remaining notes are on the crystal's structure and ground state.", "Without spin–orbit coupling, a wide gap in r²SCAN of an oxide of Bi is typically within about 10% of the measured edge of absorption."]}, "run_times": {"this_property": ["Our DFT code, r²SCAN single point (40 atoms, 30 k-points): 19 s on 4 vCPUs (AMD EPYC).", "Our DFT code, HSE06 single point with band energies (40 atoms, 18 k-points, bands at 5 k-points): 3.0 min on 16 vCPUs (AMD EPYC).", "Our DFT code, r²SCAN single point with band energies (40 atoms, 50 k-points, bands at 4 k-points): 15 s on 16 vCPUs (AMD EPYC).", "Our DFT code, r²SCAN DFPT Γ-point phonons, permittivity and Born charges with their ground state (40 atoms, 30 k-points, further k-points of its own for the field's response): 2.3 min on 16 vCPUs (AMD EPYC).", "pydefect, finite-size charge corrections, 21 runs: 2 to 10 s each on 4 vCPUs (AMD EPYC), summing to 73 s.", "Its runs, timed or not, include those on the perfect crystal, and the semilocal search for the defect's structures."]}}